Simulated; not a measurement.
{"material": "Ca on β-Ga₂O₃(100)", "family": "contacts to zinc oxide and gallium oxide", "design": {"semiconductor": "beta-Ga2O3", "face": "(100)", "contact": "Ca"}, "name": "Ca on β-Ga₂O₃(100)", "semiconductor": "beta-Ga2O3", "semiconductor_face": "(100)", "contact": "Ca", "contact_structure": "fcc", "contact_space_group": "Fm-3m", "spin": "none, so any magnetic order is left out", "terminating_element": null, "segregated_element": null, "method": "Periodic cells of alternating semiconductor and contact, each with two interfaces and its own orientation of the contact, which takes the strain. The learned potential PET-MAD chose each cell's endings and arrangement. The DFT code then relaxed all but the semiconductor's middle in r²SCAN (PAW, 480 eV). A barrier joins r²SCAN's Fermi level to the bulk's HSE06 band edges through the electrostatic potential in that middle. It and the interface energy are means of the cell's two interfaces. The interface energy is against the bulk semiconductor and the strained contact, whose strain energy is the learned potential's, at the chemical potentials given, which are in the middle of any range that is left free, and against the pure element for any added atoms. That with no reservoir has each cell at the potentials that favour it least, of those that the two crystals allow. A relaxation has settled once its forces are under 0.12 eV/Å and the next step promises under 0.03 eV, or once they are under 0.35 eV/Å and two steps have gained under 0.03 eV.", "check_against_measurements": {"summary": "This method failed its comparison with measurements on such contacts. Against published electron barriers of 28 contacts on ZnO and β-Ga₂O₃, it was 0.57 eV off (root mean square), and 0.28 eV too low on average. The difference between two contacts was 0.75 eV off, which is worse than the 0.25 eV of predicting none, as it makes barriers vary with the metal far more than measured ones do. Compounds and interface energies are unchecked. That comparison came before the search was made to favour stoichiometric faces, and a rerun of most of its cases was still worse than predicting none. The calculated gaps of ZnO and β-Ga₂O₃ are only 2.50 and 4.19 eV, against a measured 3.35 (as quoted in Allen's thesis, University of Canterbury, 2008) and 4.88 (as quoted by Mock et al., Physical Review B 96, 245205, 2017), so hole barriers are probably too low. So these values are this method's, and aren't known to be a real contact's.", "properties": {}}, "notes": ["every interface is clean and at 0 K; the search lets the outer 3 to 4 Å of each crystal mix, which for a reactive metal can take up most or all of the contact, as that may be only 11 Å thick", "the search is short and can miss the lowest arrangement, and the barriers have no image lowering or band bending", "the k-mesh is shifted to leave out the zone's centre, so states at a band's very edge aren't sampled; a negative barrier means that the Fermi level lies in the band, and its size is rough", "in choosing the cells, any more or less O than a stoichiometric face has was priced at whichever end of the semiconductor's range of chemical potentials favours it least"], "caution": "Some of these results are doubtful; see the notes after them.", "electron_barrier_eV": 0.12, "hole_barrier_eV": 4.06, "hse06_band_gap_eV": 4.19, "interface_energy_J_per_m2": -5.14, "interface_energy_with_no_reservoir_J_per_m2": -4.35, "values_are": "means over the cells", "cells_without_a_result": 0, "barrier_standard_error_eV": 0.27, "barrier_standard_error_is": "from the 0.27 eV by which such a contact's cells usually scatter", "chemical_potentials_against_the_elements_eV": {"Ga": -2.61, "O": -1.74, "Ca": 0.0}, "cells": [{"contact_face": "(100)", "contact_strains_percent": [-2.4, -6.7], "area_angstrom2": 70.6, "formula": "Ca23Ga72O112", "electron_barrier_eV": 0.12, "hole_barrier_eV": 4.06, "interface_energy_J_per_m2": -5.14, "rough_electron_barriers_at_the_semiconductors_upper_and_lower_faces_from_the_field_in_its_middle_eV": [0.01, 0.24], "k_mesh": [4, 4, 1], "largest_force_eV_per_angstrom": 0.059, "relaxation_settled": true, "thickest_mixed_layer_angstrom": 5.4, "contact_atoms": 23, "contact_atoms_over_3.6_angstrom_from_the_semiconductors": 0, "structure_from_the_learned_potential": {"lattice_angstrom": [[6.077, 5.808, 0.0], [-6.077, 5.808, 0.0], [1.025, 4.096, 38.197]], "species": ["O", "Ga", "O", "Ca", "Ca", "Ca", "Ga", "Ca", "Ca", "O", "O", "O", "Ga", "O", "O", "O", "Ca", "Ca", "Ca", "Ca", "O", "O", "Ga", "O", "O", "O", "O", "O", "O", "Ga", "Ga", "Ga", "Ga", "Ga", "Ga", "Ga", "O", "O", "O", "O", "O", "O", "O", "O", "Ga", "Ga", "Ga", "Ga", "Ga", "Ga", "Ga", "Ga", "O", "O", "O", "O", "O", "O", "O", "O", "O", "O", "O", "O", "O", "O", "O", "O", "Ga", "Ga", "Ga", "Ga", "Ga", "Ga", "Ga", "Ga", "O", "O", "O", "O", "O", "O", "O", "O", "Ga", "Ga", "Ga", "Ga", "Ga", "Ga", "Ga", "Ga", "O", "O", "O", "O", "O", "O", "O", "O", "O", "O", "O", "O", "O", "O", "O", "O", "Ga", "Ga", "Ga", "Ga", "Ga", "Ga", "Ga", "Ga", "O", "O", "O", "O", "O", "O", "O", "O", "Ga", "Ga", "Ga", "Ga", "Ga", "Ga", "Ga", "Ga", "O", "O", "O", "O", "O", "O", "O", "O", "O", "O", "O", "O", "O", "O", "O", "O", "Ga", "Ga", "Ga", "Ga", "Ga", "Ga", "Ga", "Ga", "O", "O", "O", "O", "O", "O", "O", "O", "Ga", "Ga", "Ga", "Ga", "Ga", "O", "Ga", "Ga", "O", "Ga", "O", "O", "O", "O", "O", "O", "O", "O", "O", "Ca", "Ga", "Ca", "Ca", "Ca", "Ca", "O", "O", "O", "O", "O", "Ga", "Ca", "Ca", "Ca", "Ga", "Ca", "Ga", "Ga", "Ca", "Ca", "Ca", "Ca", "Ca"], "cartesian_positions_angstrom": [[2.634, 6.883, -17.442], [-0.45, 4.638, -17.461], [0.234, 9.257, -16.239], [0.978, 7.095, -15.907], [3.962, 6.257, -15.769], [-2.37, 6.541, -15.894], [-1.319, 9.188, -15.09], [-4.833, 4.992, -14.876], [1.476, 3.542, -15.199], [2.108, 5.693, -14.47], [-4.234, 7.205, -14.513], [-0.803, 7.407, -14.359], [-1.647, 3.501, -15.45], [-0.76, 11.209, -14.112], [-2.64, 4.919, -14.255], [-0.348, 3.586, -13.73], [0.133, 1.585, -12.768], [0.412, 5.813, -12.935], [3.572, 5.354, -12.703], [-2.609, 6.867, -12.904], [4.329, 7.024, -11.321], [-1.411, 5.252, -11.722], [-2.066, 3.819, -12.777], [-4.219, 7.287, -11.269], [1.843, 4.469, -11.323], [1.324, 7.315, -11.167], [1.331, 10.062, -11.12], [-1.542, 7.695, -10.996], [-1.562, 10.096, -10.903], [2.894, 8.428, -11.02], [2.918, 3.027, -10.611], [-0.069, 8.883, -10.682], [-4.521, 5.811, -10.1], [1.511, 5.772, -10.012], [4.573, 5.878, -9.899], [-1.501, 6.039, -10.054], [0.032, 2.918, -8.976], [3.002, 5.876, -8.967], [-3.009, 5.828, -9.068], [-6.005, 5.895, -9.018], [-0.013, 5.842, -9.032], [3.035, 8.67, -9.104], [2.996, 2.902, -8.792], [-0.002, 8.686, -8.832], [-1.482, 2.929, -8.003], [1.403, 2.926, -7.81], [-1.525, 8.746, -7.763], [1.589, 8.723, -7.882], [3.027, 5.775, -7.013], [-3.03, 5.734, -7.051], [-6.055, 5.779, -7.04], [-0.018, 5.716, -7.035], [-1.543, 4.516, -7.053], [1.51, 4.556, -6.972], [4.57, 4.587, -7.021], [-4.534, 4.535, -7.05], [4.54, 7.174, -6.941], [-4.546, 7.13, -6.878], [-1.521, 7.127, -6.9], [1.529, 7.159, -6.902], [-3.031, 5.955, -5.07], [-0.004, 0.151, -5.071], [-0.006, 5.96, -5.068], [3.041, 5.967, -5.056], [-3.038, 8.578, -4.931], [0.0, 2.77, -4.931], [0.0, 8.578, -4.931], [3.038, 8.578, -4.931], [-1.519, 7.369, -4.864], [1.519, 1.561, -4.864], [1.519, 7.369, -4.864], [-1.519, 1.561, -4.864], [-3.038, 4.38, -4.054], [0.0, 10.188, -4.054], [0.0, 4.38, -4.054], [3.038, 4.38, -4.054], [-1.519, 4.423, -3.02], [-4.557, 4.423, -3.02], [1.519, 4.423, -3.02], [4.557, 4.423, -3.02], [-1.519, 7.234, -2.931], [-4.557, 7.234, -2.931], [1.519, 7.234, -2.931], [4.557, 7.234, -2.931], [0.0, 7.276, -1.897], [-3.038, 7.276, -1.897], [3.038, 7.276, -1.897], [0.0, 1.469, -1.897], [-1.519, 4.288, -1.087], [1.519, 10.096, -1.087], [1.519, 4.288, -1.087], [-1.519, 10.096, -1.087], [0.0, 3.079, -1.02], [-3.038, 3.079, -1.02], [3.038, 3.079, -1.02], [0.0, 8.886, -1.02], [0.0, 5.69, -0.913], [-3.038, 5.69, -0.913], [3.038, 5.69, -0.913], [0.0, 11.498, -0.913], [-1.519, 4.504, 0.913], [-4.557, 4.504, 0.913], [1.519, 4.504, 0.913], [4.557, 4.504, 0.913], [-1.519, 7.116, 1.02], [-4.557, 7.116, 1.02], [1.519, 7.116, 1.02], [4.557, 7.116, 1.02], [0.0, 5.907, 1.087], [-3.038, 5.907, 1.087], [3.038, 5.907, 1.087], [0.0, 0.099, 1.087], [-1.519, 2.918, 1.897], [1.519, 8.726, 1.897], [1.519, 2.918, 1.897], [-1.519, 8.726, 1.897], [0.0, 2.961, 2.931], [-3.038, 2.961, 2.931], [3.038, 2.961, 2.931], [0.0, 8.769, 2.931], [0.0, 5.772, 3.02], [-3.038, 5.772, 3.02], [3.038, 5.772, 3.02], [0.0, 11.58, 3.02], [1.519, 5.814, 4.054], [-1.519, 5.814, 4.054], [4.557, 5.814, 4.054], [-4.557, 5.814, 4.054], [0.0, 2.826, 4.864], [3.038, 8.634, 4.864], [-3.038, 8.634, 4.864], [0.0, 8.634, 4.864], [1.519, 1.616, 4.931], [-1.519, 1.616, 4.931], [-1.519, 7.424, 4.931], [1.519, 7.424, 4.931], [1.524, 4.232, 5.08], [-1.52, 4.234, 5.074], [-1.524, 10.043, 5.074], [1.523, 10.051, 5.089], [-0.005, 8.869, 6.902], [-3.015, 3.059, 6.91], [-0.01, 3.032, 6.934], [3.03, 3.037, 6.951], [-0.02, 5.646, 6.99], [3.051, 5.641, 7.039], [-3.03, 5.675, 7.073], [0.003, 11.479, 7.06], [4.568, 4.446, 7.016], [1.505, 4.44, 7.023], [-4.547, 4.477, 7.038], [-1.526, 4.445, 7.041], [-0.05, 7.267, 7.803], [3.094, 7.277, 7.828], [-0.004, 1.471, 7.931], [-3.037, 7.281, 7.952], [1.516, 7.283, 8.805], [-1.495, 10.143, 8.983], [-1.483, 7.266, 8.997], [1.459, 4.376, 8.987], [1.5, 1.472, 9.019], [1.554, 10.121, 9.011], [4.544, 7.294, 9.024], [-1.516, 4.336, 9.055], [3.023, 4.401, 9.894], [0.022, 10.135, 9.983], [-0.01, 4.437, 10.058], [-3.03, 4.365, 10.058], [1.509, 7.283, 10.632], [-3.029, 8.593, 10.856], [-4.567, 7.208, 10.935], [-1.482, 7.375, 10.957], [-0.019, 0.072, 11.026], [4.498, 7.156, 10.957], [0.092, 8.599, 11.054], [2.938, 5.898, 11.048], [0.063, 6.014, 11.106], [2.948, 8.548, 11.061], [-3.021, 5.904, 11.132], [0.043, 2.932, 11.163], [1.392, 1.54, 12.945], [-1.395, 1.492, 12.908], [-1.577, 7.527, 13.056], [2.819, 3.427, 12.934], [-0.097, 2.89, 13.123], [-0.158, 11.246, 13.359], [0.166, 6.036, 13.453], [2.907, 8.566, 13.362], [-2.984, 5.863, 13.52], [-1.443, 4.182, 13.753], [4.308, 4.246, 14.354], [1.084, 4.059, 14.193], [1.781, 7.101, 14.52], [-4.513, 4.663, 14.743], [-1.431, 8.326, 14.965], [2.815, 5.388, 15.526], [-0.518, 3.946, 15.996], [1.428, 8.558, 16.093], [-1.509, 6.966, 16.935], [-4.629, 6.344, 16.377], [4.466, 7.184, 17.543], [2.343, 3.129, 17.837], [0.448, 1.909, 19.858], [-0.993, 10.079, 18.437], [-1.919, 7.125, 19.957], [-2.995, 3.735, 19.265], [1.907, 5.996, 19.166]]}, "structure_relaxed_in_r2scan": {"lattice_angstrom": [[6.077, 5.808, 0.0], [-6.077, 5.808, 0.0], [1.651, 4.157, 37.957]], "species": ["O", "Ga", "O", "Ca", "Ca", "Ca", "Ga", "Ca", "Ca", "O", "O", "O", "Ga", "O", "O", "O", "Ca", "Ca", "Ca", "Ca", "O", "O", "Ga", "O", "O", "O", "O", "O", "O", "Ga", "Ga", "Ga", "Ga", "Ga", "Ga", "Ga", "O", "O", "O", "O", "O", "O", "O", "O", "Ga", "Ga", "Ga", "Ga", "Ga", "Ga", "Ga", "Ga", "O", "O", "O", "O", "O", "O", "O", "O", "O", "O", "O", "O", "O", "O", "O", "O", "Ga", "Ga", "Ga", "Ga", "Ga", "Ga", "Ga", "Ga", "O", "O", "O", "O", "O", "O", "O", "O", "Ga", "Ga", "Ga", "Ga", "Ga", "Ga", "Ga", "Ga", "O", "O", "O", "O", "O", "O", "O", "O", "O", "O", "O", "O", "O", "O", "O", "O", "Ga", "Ga", "Ga", "Ga", "Ga", "Ga", "Ga", "Ga", "O", "O", "O", "O", "O", "O", "O", "O", "Ga", "Ga", "Ga", "Ga", "Ga", "Ga", "Ga", "Ga", "O", "O", "O", "O", "O", "O", "O", "O", "O", "O", "O", "O", "O", "O", "O", "O", "Ga", "Ga", "Ga", "Ga", "Ga", "Ga", "Ga", "Ga", "O", "O", "O", "O", "O", "O", "O", "O", "Ga", "Ga", "Ga", "Ga", "Ga", "O", "Ga", "Ga", "O", "Ga", "O", "O", "O", "O", "O", "O", "O", "O", "O", "Ca", "Ga", "Ca", "Ca", "Ca", "Ca", "O", "O", "O", "O", "O", "Ga", "Ca", "Ca", "Ca", "Ga", "Ca", "Ga", "Ga", "Ca", "Ca", "Ca", "Ca", "Ca"], "cartesian_positions_angstrom": [[2.486, 6.847, -17.317], [-0.954, 5.016, -17.74], [0.416, 9.049, -16.148], [0.814, 6.766, -15.867], [4.055, 6.25, -15.876], [-2.647, 6.425, -15.764], [-1.263, 8.842, -14.899], [-5.117, 4.835, -14.443], [1.555, 3.46, -15.294], [2.145, 5.517, -14.471], [-4.208, 7.284, -14.344], [-0.884, 6.968, -14.379], [-1.573, 3.539, -15.562], [-0.773, 11.884, -14.058], [-2.864, 4.771, -14.212], [-0.402, 3.68, -13.808], [0.154, 1.768, -12.737], [0.481, 5.685, -12.918], [3.748, 5.235, -12.827], [-2.584, 6.86, -12.85], [4.322, 6.99, -11.255], [-1.397, 5.203, -11.673], [-2.089, 3.84, -12.799], [-4.195, 7.317, -11.184], [1.872, 4.476, -11.279], [1.339, 7.351, -11.099], [1.291, 10.135, -11.151], [-1.523, 7.663, -10.903], [-1.552, 10.067, -10.834], [2.986, 8.363, -11.038], [2.954, 3.029, -10.592], [-0.038, 8.864, -10.712], [-4.525, 5.831, -10.09], [1.534, 5.788, -10.005], [4.576, 5.84, -9.872], [-1.494, 6.002, -10.03], [0.029, 2.923, -8.922], [3.006, 5.869, -8.914], [-3.009, 5.807, -9.023], [-6.002, 5.903, -8.967], [0.007, 5.833, -8.998], [3.053, 8.678, -9.076], [3.0, 2.922, -8.748], [0.018, 8.718, -8.823], [-1.49, 2.929, -7.974], [1.415, 2.934, -7.787], [-1.504, 8.751, -7.777], [1.601, 8.729, -7.888], [3.033, 5.762, -6.998], [-3.026, 5.731, -7.052], [-6.045, 5.761, -7.033], [-0.009, 5.719, -7.036], [-1.536, 4.515, -7.002], [1.511, 4.549, -6.902], [4.579, 4.569, -6.958], [-4.522, 4.521, -6.991], [4.545, 7.169, -6.889], [-4.543, 7.128, -6.843], [-1.511, 7.133, -6.872], [1.531, 7.164, -6.871], [-3.028, 5.965, -5.035], [0.001, 0.158, -5.037], [-0.005, 5.97, -5.036], [3.044, 5.974, -5.02], [-3.038, 8.578, -4.931], [0.0, 2.77, -4.931], [0.0, 8.578, -4.931], [3.038, 8.578, -4.931], [-1.519, 7.369, -4.864], [1.519, 1.561, -4.864], [1.519, 7.369, -4.864], [-1.519, 1.561, -4.864], [-3.038, 4.38, -4.054], [0.0, 10.188, -4.054], [0.0, 4.38, -4.054], [3.038, 4.38, -4.054], [-1.519, 4.423, -3.02], [-4.557, 4.423, -3.02], [1.519, 4.423, -3.02], [4.557, 4.423, -3.02], [-1.519, 7.234, -2.931], [-4.557, 7.234, -2.931], [1.519, 7.234, -2.931], [4.557, 7.234, -2.931], [0.0, 7.276, -1.897], [-3.038, 7.276, -1.897], [3.038, 7.276, -1.897], [0.0, 1.469, -1.897], [-1.519, 4.288, -1.087], [1.519, 10.096, -1.087], [1.519, 4.288, -1.087], [-1.519, 10.096, -1.087], [0.0, 3.079, -1.02], [-3.038, 3.079, -1.02], [3.038, 3.079, -1.02], [0.0, 8.886, -1.02], [0.0, 5.69, -0.913], [-3.038, 5.69, -0.913], [3.038, 5.69, -0.913], [0.0, 11.498, -0.913], [-1.519, 4.504, 0.913], [-4.557, 4.504, 0.913], [1.519, 4.504, 0.913], [4.557, 4.504, 0.913], [-1.519, 7.116, 1.02], [-4.557, 7.116, 1.02], [1.519, 7.116, 1.02], [4.557, 7.116, 1.02], [0.0, 5.907, 1.087], [-3.038, 5.907, 1.087], [3.038, 5.907, 1.087], [0.0, 0.099, 1.087], [-1.519, 2.918, 1.897], [1.519, 8.726, 1.897], [1.519, 2.918, 1.897], [-1.519, 8.726, 1.897], [0.0, 2.961, 2.931], [-3.038, 2.961, 2.931], [3.038, 2.961, 2.931], [0.0, 8.769, 2.931], [0.0, 5.772, 3.02], [-3.038, 5.772, 3.02], [3.038, 5.772, 3.02], [0.0, 11.58, 3.02], [1.519, 5.814, 4.054], [-1.519, 5.814, 4.054], [4.557, 5.814, 4.054], [-4.557, 5.814, 4.054], [0.0, 2.826, 4.864], [3.038, 8.634, 4.864], [-3.038, 8.634, 4.864], [0.0, 8.634, 4.864], [1.519, 1.616, 4.931], [-1.519, 1.616, 4.931], [-1.519, 7.424, 4.931], [1.519, 7.424, 4.931], [1.521, 4.226, 5.043], [-1.512, 4.229, 5.04], [-1.515, 10.036, 5.038], [1.522, 10.044, 5.053], [-0.009, 8.867, 6.865], [-3.01, 3.061, 6.857], [0.001, 3.031, 6.893], [3.039, 3.032, 6.885], [-0.008, 5.648, 6.961], [3.06, 5.657, 6.942], [-3.023, 5.687, 7.0], [0.009, 11.484, 7.019], [4.567, 4.449, 7.02], [1.526, 4.446, 7.02], [-4.538, 4.481, 7.036], [-1.52, 4.45, 7.039], [-0.049, 7.266, 7.815], [3.103, 7.27, 7.8], [0.009, 1.469, 7.931], [-3.025, 7.279, 7.933], [1.535, 7.302, 8.75], [-1.526, 10.146, 8.952], [-1.494, 7.285, 8.964], [1.525, 4.333, 8.942], [1.527, 1.49, 8.984], [1.571, 10.134, 8.964], [4.546, 7.318, 8.968], [-1.516, 4.323, 8.998], [3.035, 4.369, 9.98], [0.018, 10.143, 9.933], [0.02, 4.391, 9.976], [-3.02, 4.346, 10.057], [1.536, 7.329, 10.595], [-2.999, 8.609, 10.974], [-4.529, 7.197, 10.927], [-1.446, 7.328, 11.002], [-0.028, 0.1, 10.907], [4.476, 7.195, 10.946], [0.094, 8.6, 10.961], [2.938, 5.957, 10.958], [0.108, 6.003, 10.91], [2.959, 8.57, 11.066], [-3.001, 5.905, 11.058], [0.063, 2.914, 11.109], [1.411, 1.409, 12.864], [-1.405, 1.471, 12.845], [-1.382, 7.274, 12.955], [3.047, 3.033, 13.263], [-0.039, 2.768, 13.094], [-0.168, 11.258, 13.256], [0.287, 5.714, 13.173], [2.949, 8.428, 13.79], [-2.936, 5.714, 13.542], [-1.348, 4.102, 13.693], [4.435, 4.278, 14.356], [1.19, 3.879, 14.135], [1.514, 6.934, 14.484], [-4.602, 4.351, 14.442], [-3.508, 8.056, 17.335], [2.873, 5.388, 15.418], [-0.348, 3.91, 15.872], [-0.231, 8.388, 14.835], [-1.794, 6.494, 16.879], [-4.729, 5.336, 16.456], [4.755, 7.184, 17.332], [1.327, 3.995, 18.535], [0.613, 1.397, 19.943], [-1.562, 10.162, 18.519], [-2.099, 7.31, 20.283], [-2.272, 3.96, 18.945], [1.202, 6.977, 18.311]]}}], "notes_on_the_results": {"notes": ["in cell 1 one or more of the contact's atoms have at least four O neighbours, as in their oxide, which the mixed layer's thickness can miss; the barrier is that of this reacted interface", "in cell 1 none of the contact's atoms is clear of the semiconductor's, so the Fermi level is the reacted layer's, which needn't be a metal", "at electron barriers under 0.31 eV the Fermi level is inside r²SCAN's own conduction band, whose electrons may hold the barrier up", "in its cell the two crystals have mixed, so the interface isn't abrupt: the barrier there is that of the mixed layer found, and not of the contact's own crystal and face, and the interface energy includes the heat of that reaction, as far as this thin cell and short search let it go", "the search could add or remove atoms at the chemical potentials given, as if from a reservoir, and the interface energy includes what that gained; had the two crystals been their only source, with pure elements left over, the same cells would give −4.35 J/m², or less if those elements reacted in turn", "in cell 1 the thin contact has sheared, changed its structure or lost its order, as most atoms in its middle have left its crystal's sites, and the interface energy includes what that gained", "the valence edge is the highest level on the k-mesh, without spin–orbit coupling, so the gap and the hole barrier may be a little over this method's converged values"]}, "run_times": ["structure search with the learned potential PET-MAD, 3 runs (194 to 207 atoms): 597 to 751 s each on 16 vCPUs (AMD EPYC, Intel Xeon).", "r²SCAN relaxation (207 atoms): 997 s on 16 vCPUs (AMD EPYC).", "r²SCAN single point (207 atoms): 1,664 s on 16 vCPUs (AMD EPYC)."]}